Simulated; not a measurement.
{"formula": "LaAgZn11", "space_group": "C2/m", "property": "relaxed structure and formation energy", "method": {"name": "r²SCAN", "program": "dft", "known_error": "On alloys and other crystals with few anions or none in our tests, it missed measured formation enthalpies by 0.05 eV per atom and volumes by 1.5% on average. Its competing phases and elements may have used any of our builds. Put on one zero, their energies agreed within 0.13 meV per atom in nine of ten, but about one magnetic run in fifty ended in another state."}, "notes": ["A learned potential took the relaxation's first steps, and DFT finished it. No distortion of lower symmetry was looked for, except any that an order of spins or orbitals brings, so the crystal may be unstable against one.", "The hull is built from a list of measured and predicted phases of these elements, in the same method. Most of those were relaxed by a learned potential and then loosely by DFT, which in a few left the potential's cell as it was.", "In our tests the cohesive energies of 22 transition metals missed by 0.4 eV per atom on average, and a compound carries its elements' errors in proportion.", "The states at the Fermi level are averaged over about 0.1 eV.", "A label such as Zn1 counts that element's sites, in the structure's order.", "The formation energy is relative to double hcp La, fcc Ag and hcp Zn.", "Our list of phases has no other structure of this formula, so none was compared."], "structure": {"cell": {"a": 5.156, "b": 12.76, "c": 6.849, "beta": 111.76}, "sites": [["La", "2a", 0, 0, 0], ["Ag", "2c", 0, 0, 0.5], ["Zn", "2d", 0, 0.5, 0.5], ["Zn", "4e", 0.25, 0.25, 0], ["Zn", "8j", 0.1063, 0.3854, 0.2242], ["Zn", "8j", 0.1808, 0.1799, 0.3557]], "relaxed_in": "r²SCAN", "before_relaxation": {"source": "a calculated one from the Alexandria database", "space_group": "C2/m", "cell": {"a": 5.329, "b": 12.836, "c": 6.904, "beta": 112.31}, "sites": [["La", "2a", 0, 0, 0], ["Ag", "2c", 0, 0, 0.5], ["Zn", "2d", 0, 0.5, 0.5], ["Zn", "4e", 0.25, 0.25, 0], ["Zn", "8j", 0.105, 0.3867, 0.2211], ["Zn", "8j", 0.1807, 0.1798, 0.3545]]}}, "values": {"formation_energy_eV_per_atom": -0.198, "energy_above_hull_meV_per_atom": 49, "cohesive_energy_eV_per_atom": 1.97, "band_gap_eV": 0.0, "states_at_fermi_level_per_eV_per_atom": 0.25, "unenhanced_sommerfeld_coefficient_mJ_per_K2_per_mol_of_atoms": 0.58, "density_g_per_cm3": 7.67, "volume_Å3_per_atom": 16.09, "magnetic_order": "none", "dimensions_of_bonding": 3, "is_polar": false, "nearest_neighbours_Å": {"Zn–Zn": 2.56, "Ag–Zn": 2.58, "La–Zn": 3.22}, "neighbours": {"La": "18 Zn at 3.22 to 3.44 Å and 2 Ag at 3.42 Å", "Ag": "10 Zn (2 at 2.58, 4 at 2.64 and 4 at 2.79 Å) and 2 La at 3.42 Å [icosahedron]", "Zn1": "2 Ag at 2.58 Å, 8 Zn (4 at 2.60 and 4 at 2.78 Å) and 2 La at 3.44 Å [icosahedron]", "Zn2": "10 Zn at 2.57 to 2.77 Å and 2 La at 3.44 Å [icosahedron]", "Zn3": "9 Zn at 2.57 to 2.92 Å, 1 Ag at 2.64 Å and 2 La at 3.27 and 3.31 Å [distorted icosahedron]", "Zn4": "12 Zn at 2.56 to 3.18 Å, 1 Ag at 2.79 Å and 1 La at 3.22 Å"}, "lowest_mixture_of_other_formulas": [{"formula": "LaZn11", "space_group": "I4_1/amd", "share_of_atoms": 0.923, "formation_energy_eV_per_atom": -0.268, "structure_is_from": "the Materials Project"}, {"formula": "Ag", "share_of_atoms": 0.077}], "energy_above_that_mixture_meV_per_atom": 49}, "notes_on_the_results": {"notes": ["No lower state came from starting with parallel spins."]}, "run_times": {"relaxation_and_ground_state": ["The learned potential PET-MAD, first guess at the structure, which DFT may not use (13 atoms): 9 s on 4 vCPUs (AMD EPYC).", "r²SCAN single point, 2 runs (13 atoms): 14 s (48 k-points, spin-polarised) and 17 s (192 k-points, light settings) on 4 vCPUs (AMD EPYC).", "r²SCAN single point, 3 runs (13 atoms): from 10 s (192 k-points, spin-polarised, light settings) to 14 s (450 k-points) on 16 vCPUs (AMD EPYC), summing to 36 s.", "r²SCAN relaxation, 2 runs (13 atoms): 18 s (240 k-points, 6 steps) and 25 s (450 k-points, 4 steps) on 16 vCPUs (AMD EPYC).", "r²SCAN single point with band energies (13 atoms, 240 k-points, bands at 338 k-points): 19 s on 16 vCPUs (AMD EPYC).", "Together these used 29 vCPU-minutes."]}}